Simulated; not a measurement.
{"material": "amorphous Hf₆₆Al₃₄ oxide", "nominal_atomic_percent": {"Al": 12.01, "Hf": 23.32, "O": 64.66}, "how_its_cells_were_made": "The learned potential PET-MAD-S 1.6 cooled 6 melts of about 100 atoms (starting temperature 3900 to 4500 K) at 86 to 99 K/ps, with its pressure corrected to DFT's, to 45% of their starting temperature, and then to 300 K in a few ps. VASP, in r²SCAN+rVV10 without spin, then relaxed each glass's atoms and volume at 0 K. Springs kept the hot anions from pairing. So fast a quench leaves more disorder than a real glass has, and the composition may really crystallise or unmix.", "cell": "Number 5 of 6. One cell's values scatter about the glass's.", "atoms_in_the_cell": {"Al": 12, "Hf": 23, "O": 64}, "structure": {"method": "A learned potential's quench, last relaxed in r²SCAN+rVV10 by our DFT code.", "cubic_cell_side_angstrom": 10.502, "positions_angstrom": {"Al": [[4.84, 6.9, 5.08], [1.66, 7.52, 4.19], [9.68, 4.5, 8.01], [8.23, 1.44, 8.36], [2.47, 2.24, 1.3], [6.37, 5.77, 2.28], [5.6, 8.91, 2.51], [2.77, 2.14, 5.67], [9.95, 2.62, 10.29], [5.3, 2.75, 0.56], [0.24, 0.18, 8.9], [7.59, 1.42, 5.45]], "Hf": [[3.0, 9.27, 6.65], [2.22, 9.62, 2.25], [7.87, 0.25, 1.15], [5.27, 1.86, 8.08], [8.92, 7.22, 7.32], [0.12, 10.33, 5.9], [7.81, 8.88, 4.64], [2.03, 3.35, 8.69], [0.21, 1.92, 3.37], [9.24, 5.36, 4.3], [7.42, 4.61, 9.98], [4.18, 9.99, 10.09], [7.73, 3.09, 2.52], [0.94, 4.9, 0.93], [6.27, 9.25, 7.53], [9.56, 7.34, 1.76], [3.52, 6.68, 1.65], [1.35, 7.56, 9.46], [4.53, 6.49, 8.02], [1.68, 5.5, 6.34], [3.58, 3.93, 3.53], [5.11, 0.77, 4.21], [6.84, 7.79, 10.34]], "O": [[0.44, 6.81, 7.76], [4.79, 5.63, 3.33], [9.54, 8.58, 5.88], [8.39, 8.77, 0.9], [8.95, 1.39, 2.32], [8.58, 5.73, 8.78], [6.43, 10.45, 5.68], [3.07, 8.52, 0.59], [4.77, 8.23, 6.51], [5.88, 9.6, 0.7], [7.43, 4.96, 3.43], [7.71, 6.25, 0.97], [2.43, 6.14, 0.05], [6.75, 0.43, 8.66], [6.76, 2.06, 4.04], [5.27, 5.77, 6.38], [2.14, 2.46, 3.1], [8.61, 7.35, 3.61], [7.14, 2.15, 6.96], [5.95, 3.29, 9.36], [4.55, 1.47, 9.98], [0.28, 4.24, 9.6], [5.86, 8.0, 4.06], [2.99, 6.83, 5.39], [0.66, 3.95, 7.19], [0.51, 9.27, 9.88], [2.45, 3.98, 5.25], [1.06, 1.57, 5.33], [9.04, 5.37, 6.36], [5.27, 8.37, 9.11], [3.35, 2.39, 7.41], [0.79, 8.02, 2.57], [4.25, 10.11, 2.83], [4.37, 2.53, 4.79], [0.71, 0.07, 3.02], [9.5, 0.45, 7.59], [7.24, 7.88, 6.3], [9.34, 3.35, 4.01], [1.4, 10.17, 7.53], [1.61, 9.04, 5.15], [5.93, 6.03, 9.45], [9.03, 0.99, 10.07], [2.92, 7.93, 8.24], [0.57, 6.25, 4.8], [3.58, 0.39, 5.5], [5.51, 7.29, 1.56], [10.49, 6.61, 0.17], [2.95, 5.19, 7.99], [2.37, 5.19, 2.43], [2.65, 3.53, 0.06], [10.11, 5.44, 2.41], [4.35, 10.4, 8.0], [8.75, 3.13, 8.74], [7.85, 8.38, 8.67], [2.62, 0.51, 0.82], [6.14, 4.28, 1.27], [6.99, 9.95, 3.01], [0.57, 2.73, 1.31], [3.12, 7.89, 3.14], [8.93, 0.43, 4.9], [6.62, 1.78, 1.25], [8.69, 3.61, 0.75], [0.84, 1.79, 9.27], [4.18, 2.71, 1.94]]}}, "density": {"method": "The volume that VASP's r²SCAN+rVV10 gave after the learned potential's quench.", "known_error": "It was 4% from the measured density (root mean square) in 45 oxide glasses and dense films.", "g_per_cm3": 7.82}, "thermal_conductivity": {"method": "Calculated by the harmonic theory of Allen and Feldman, in r²SCAN+rVV10 without spin, by our plane-wave PAW DFT code. That relaxed the cell's atoms again at its volume, to 0.003 eV/Å, and found its force constants by perturbation theory, at 500 eV and Γ. They were interpolated to 4×4×4 wavevectors, with the long-ranged forces of the Born charges. A mode's diffusivity sums its couplings to the others by the heat flux, and we gave that sum's delta function a Gaussian's standard deviation of 1.3 meV, which is four spacings of the lower half of the modes. The modes have Bose–Einstein statistics, and the structure is frozen at every temperature. Anharmonicity, the long free paths of sound waves, any electrons' heat and a film's interfaces are left out.", "known_error": "It usually reads low, and it failed its check on films. For about 55 bulk oxide glasses at room temperature, it gave a median 0.8 of the measured value, and 0.65 to 1.1 for eight in ten. About a quarter of those were measured as diffusivities, which we multiplied by our own heat capacities. For 19 oxide and nitride films the median was 0.8 too, but that range was 0.5 to 1.6, and it predicted the changes between one laboratory's films no better than assuming none. In–Zn and In–Ga–Zn oxides read 0.45 to 0.75, and no oxide of Hf or Zr could be checked. Other temperatures are nearly unchecked, and the cold values can be much lower still, as Si₃N₄'s was at 100 K.", "at_300_k_w_per_m_k": 0.829, "along_x_y_and_z_at_300_k_w_per_m_k": [0.856, 0.811, 0.819], "by_temperature_w_per_m_k": {"100 K": 0.363, "150 K": 0.521, "200 K": 0.652, "250 K": 0.754, "300 K": 0.829, "400 K": 0.926, "500 K": 0.982, "600 K": 1.02}}, "dielectric_response": {"method": "Perturbation theory in r²SCAN+rVV10 by our DFT code, on a shifted 2×2×2 mesh, with the ions' part from the harmonic modes at Γ. One soft mode can dominate that part in a cell.", "known_error": "These weren't themselves checked against measurements. In 356 oxide cells both constants were a median 2% above those of a method in VASP, whose static constant erred by about 25% against measured oxides. That one was 1.6 to 1.8 times too high for five of nine films with much La or Zr, and only 0.4 to 0.6 of the four highest measured constants, those of Nb₂O₅, SrTa₂O₆, LaLuO₃ and a bismuth borate.", "electronic_dielectric_constant": 3.93, "static_dielectric_constant": 16.5, "mean_born_charges_e": {"Al": 3.02, "Hf": 4.87, "O": -2.32}}, "run_times": ["r²SCAN+rVV10 relaxation, perturbation theory with a field and Allen–Feldman sums in our DFT code (99 atoms): 617 s on 16 vCPUs (AMD EPYC)."]}